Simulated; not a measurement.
{"step": "cyclo[C(C(CH2)(CH3))CHCHC(CH3)CHCH]* → cyclo[C(C(CH)(CH3))CHCHC(CH3)CHCH]* + H*", "face": "Ru(10-11)", "about": "Part of a network of reactions for the thermal atomic layer deposition of Ru on itself. The slab was cut from the crystal at rev-vdW-DF2's lattice (a = 2.711, c = 4.276 Å), and is 6.5 Å thick, with its lowest 50% of atoms held. In rev-vdW-DF2 its surface energy is 10% above that of the lowest face that was tried, (0001). In rev-vdW-DF2's tests of this slab with Cl, CO and an adatom, a finer k-mesh than the energies' moved an energy of adsorption by up to 0.02 eV (1.0%), a wider cell (where the site was the same) by 0.008 eV (0.4%), and more held layers by 0.09 eV (4.8%), where the percentages are of those energies' mean size.", "method": "Plane-wave PAW DFT in our DFT code. rev-vdW-DF2 made the structures and vibrations, from starts that learned potentials proposed, and r²SCAN+rVV10, optB88-vdW and RPBE are single points on those structures. optB88-vdW is close kin to rev-vdW-DF2, so their agreement shows little, and RPBE has no dispersion, so it binds large fragments too weakly. A star marks what is adsorbed. Each fragment is alone in its cell on a clean face, where a film that grows is crowded and rough. Energies are electronic, with no zero-point energy unless they say so. The slab is Ru96, with its lowest 48 atoms held, in a cell of 1.59 nm² by 25 Å, with a dipole correction. Its k-mesh is 2×2 shifted for structures and 2×2 shifted for energies, which are extrapolated from a Gaussian smearing of 0.2 eV. Each energy had a search for lower electronic states. rev-vdW-DF2's also tested for a magnet, and the other methods have spin only where it found one. Wavenumbers are with the slab held still, so by the reduced mass the stretch of a bond to one of its atoms is too low, by up to about half where that atom is much the lighter. Reactants and products are each at their lowest found, and apart, from runs that aren't among those timed here. Free molecules and solids were relaxed in rev-vdW-DF2 too, in cells and meshes of their own, and each method has one cutoff for them and the slab. Atoms count as bonded within 1.22 times the sum of their covalent radii plus 0.1 Å, and hollows of different stacking aren't told apart.", "search": "The learned potential PET-MAD began 18 scans and 40 guesses with the bonds half made, and refined the lowest, which it also tried at 24 other places. Another learned potential climbed from 32 copies of the lowest tops. DFT tried 2 of the lowest paths, and a lower one may exist. Moves between sites and conformers are taken to be faster than the step. One calculator jumped between all these structures, which is the likely cause of any warning on its trajectory's energy.", "known_errors": ["Against 15 barriers of small molecules on Ru, Rh, Ir and NiAl, derived from measurements (three are those of functionals that match molecular beams, one of them RPBE), the mean absolute error was 0.41 eV (46% of the mean size) in rev-vdW-DF2, 0.50 (55%) in r²SCAN+rVV10, 0.35 (39%) in optB88-vdW and 0.16 (18%) in RPBE. On average rev-vdW-DF2 put the 7 from the gas 0.56 eV (77%) too low, the 5 splittings on the surface 0.29 eV (31%) too low and the 3 recombinations 0.28 eV (22%) too high. In rev-vdW-DF2, 29 differences between them of over 0.2 eV (0.87 on average) were 58% off, and 86% had the right sign. So rev-vdW-DF2 missed our pass mark (0.2 eV and 25%, with differences under 50% off and 85% right in sign). RPBE met it. Trends between faces are barely tested. No measured case had a halogen, a precursor or a large ligand, or was on Mo or a silicide.", "A random 162 steps were searched again on PET-MAD alone, about three times as hard and from another seed. In rev-vdW-DF2 its top was over 0.1 eV lower (about 14% of a typical barrier) in 24, and that much higher in 11. Only 10 of the lower ones were converged saddles that lead to the products, and those were at most 0.5 eV lower.", "As a test of the program alone, VASP made r²SCAN+rVV10 single points on the same structures for 1099 steps of smaller fragments without spin. Its barriers differed from our DFT code's by a mean 0.004 eV (0.6% of their mean size), and by at most 0.03."], "outcome": "The top is a saddle that was converged on DFT's forces, with a negative curvature along its mode. DFT relaxations from its two sides gave the structures before and after it. Those could stop at 0.05 eV/Å, so either may be a shelf and no true minimum.", "top_above_the_reactants_eV": {"rev-vdW-DF2": 0.42, "r²SCAN+rVV10": 0.44, "optB88-vdW": 0.47, "RPBE": 0.43, "range": "0.05 eV, 11% of their mean size (0.05 eV without RPBE)"}, "top_above_the_free_molecule_eV": {"rev-vdW-DF2": -3.76, "r²SCAN+rVV10": -4.29, "optB88-vdW": -3.46, "RPBE": -1.09, "range": "3.20 eV, 102% of their mean size (0.83 eV without RPBE)", "signs": "agree"}, "reaction_energy_eV": {"rev-vdW-DF2": -0.21, "r²SCAN+rVV10": -0.25, "optB88-vdW": -0.15, "RPBE": -0.19, "range": "0.10 eV, 50% of their mean size (0.10 eV without RPBE)", "signs": "agree"}, "rates": {"about": "By transition-state theory, at kT/h over the highest in free energy of the top and the two sides, with no tunnelling, diffusion or count of equivalent paths. Where two fragments meet, a constant is per site, and is to be multiplied by both coverages. The adsorbate's atoms vibrate harmonically on a rigid slab, with imaginary modes and those under 50 cm⁻¹ raised to that, which understates the entropy of what is loosely bound.", "°C": [200, 300, 400], "forward": {"rev-vdW-DF2_zero_point_change_to_the_top_eV": -0.13, "rev-vdW-DF2_prefactor_over_the_top_at_300_°C_per_s": "9.9e+12", "log10_rate_constant_per_s": {"rev-vdW-DF2": [9.9, 10.5, 10.9], "r²SCAN+rVV10": [9.6, 10.3, 10.8], "optB88-vdW": [9.4, 10.1, 10.6], "RPBE": [9.7, 10.4, 10.8], "range": [0.5, 0.4, 0.3], "range_without_RPBE": [0.5, 0.4, 0.3]}}, "backward": {"rev-vdW-DF2_zero_point_change_to_the_top_eV": 0.0, "rev-vdW-DF2_prefactor_over_the_top_at_300_°C_per_s": "7.7e+12", "log10_rate_constant_per_s": {"rev-vdW-DF2": [6.2, 7.4, 8.2], "r²SCAN+rVV10": [5.5, 6.9, 7.8], "optB88-vdW": [6.3, 7.5, 8.3], "RPBE": [6.2, 7.4, 8.2], "range": [0.8, 0.6, 0.5], "range_without_RPBE": [0.8, 0.6, 0.5]}}, "from_the_gas": {"about": "Of an ideal gas that is trapped at every collision, and then either leaves or takes this step, on 15 sites a nm².", "collisions_per_site_and_s_at_10_Pa": [7000.0, 6400.0, 5900.0], "log10_chance_per_collision": {"rev-vdW-DF2": [0.0, 0.0, 0.0], "r²SCAN+rVV10": [0.0, 0.0, 0.0], "optB88-vdW": [0.0, 0.0, 0.0], "RPBE": [0.0, 0.0, 0.0], "range": [0.0, 0.0, 0.0], "range_without_RPBE": [0.0, 0.0, 0.0]}}}, "in_rev-vdW-DF2": {"apart": {"cyclo[C(C(CH2)(CH3))CHCHC(CH3)CHCH]*": "C to 2 Ru; C to 1 Ru (×6)", "cyclo[C(C(CH)(CH3))CHCHC(CH3)CHCH]*": "C to 2 Ru; C to 1 Ru (×6)", "H*": "H to 3 Ru"}, "along_the_path": {"before": {"eV_against_the_top_on_the_structures_mesh": -0.42, "parting_C1–H3_Å": 1.13, "bonded": "C to 2 Ru; C to 1 Ru (×6)"}, "top": {"eV_against_the_top_on_the_structures_mesh": 0.0, "parting_C1–H3_Å": 1.63, "bonded": "C to 2 Ru; H to 1 Ru; C to 1 Ru (×6)"}, "after": {"eV_against_the_top_on_the_structures_mesh": -0.54, "parting_C1–H3_Å": 2.76, "bonded": "C to 2 Ru; H to 2 Ru; C to 1 Ru (×6)"}}, "at_the_top": {"bonds_to_the_slab_Å": {"C1–Ru(s)": [2.09, 2.18], "H3–Ru(s)": [1.67], "C4–Ru(s)": [2.17], "C10–Ru(s)": [2.18], "C12–Ru(s)": [2.16], "C14–Ru(s)": [2.41], "C19–Ru(s)": [2.25], "C21–Ru(s)": [2.17]}, "own_bonds_Å": {"C1–C4": 1.44, "C4–C5": 1.52, "C4–C9": 1.47, "C9–C10": 1.44, "C10–C12": 1.47, "C12–C14": 1.46, "C14–C15": 1.51, "C14–C19": 1.44, "C9–C21": 1.46, "C19–C21": 1.46}, "bader_charge_e": -0.72, "bader_charges_e": {"C1": -0.28, "C4": -0.09, "C5": 0.04, "C9": -0.07, "C10": -0.11, "C12": -0.12, "C14": -0.09, "C15": 0.03, "C19": -0.12, "C21": -0.12}, "work_function_eV": {"clean": 5.2, "with_it": 4.37}, "d_band_centre_of_the_bonded_atoms_when_clean_eV": -1.37, "largest_move_of_a_slab_atom_Å": 0.14, "wavenumbers_cm-1": "813i 60 85 122 161 169 186 212 240 273 314 335 347 381 408 440 462 473 519 541 572 606 618 675 728 758 794 827 838 870 918 942 951 993 1003 1013 1051 1095 1121 1137 1214 1251 1276 1295 1310 1353 1357 1371 1391 1409 1426 1427 1430 1431 1781 2904 2913 2981 2982 2992 3003 3017 3020 3030 3042 3050", "structure_Å": "C1 0.00 0.00 1.65; H2 0.84 -0.52 2.12; H3 0.48 1.55 1.77; C4 -1.29 -0.38 2.17; C5 -1.35 -1.50 3.19; H6 -2.19 -2.19 3.01; H7 -1.48 -1.08 4.20; H8 -0.43 -2.09 3.17; C9 -2.49 0.43 1.93; C10 -2.40 1.87 1.92; H11 -1.48 2.31 2.31; C12 -3.61 2.69 2.06; H13 -3.48 3.63 2.60; C14 -4.92 2.06 2.19; C15 -5.97 2.78 3.00; H16 -6.02 3.85 2.74; H17 -6.97 2.35 2.86; H18 -5.71 2.71 4.08; C19 -5.00 0.63 2.06; H20 -5.87 0.14 2.52; C21 -3.81 -0.20 1.93; H22 -3.88 -1.20 2.35; Ru(s) 0.54 1.32 0.12; Ru(s) -1.20 -0.88 0.06; Ru(s) -2.11 1.73 -0.24; Ru(s) -4.14 3.41 0.09; Ru(s) -5.89 1.31 0.11; Ru(s) -3.87 -0.41 -0.23"}}, "notes": ["Whatever has over nine atoms other than H is in a wider cell than the rest. Each energy is taken against its own cell's clean slab.", "No barrier was sought between the gas and its adsorbed state."], "run_times": ["a search for a fragment's poses with the learned potential PET-MAD (118 atoms): 1,688 s on 16 vCPUs (Intel Xeon).", "a search for a step's saddles with the learned potential PET-MAD (118 atoms): 1,347 s on 16 vCPUs (Intel Xeon).", "rev-vdW-DF2 search for a saddle and its ends in our DFT code, with the learned potential PET-MAD choosing the steps (118 atoms): 2,355 s on 16 vCPUs (Intel Xeon).", "rev-vdW-DF2 relaxation of a slab in our DFT code (96 atoms): 107 s on 16 vCPUs (Intel Xeon).", "rev-vdW-DF2 single point on a slab in our DFT code, with a search for lower electronic states, 3 runs (96 to 118 atoms): 45 to 703 s each on 16 vCPUs (AMD EPYC, Intel Xeon).", "r²SCAN+rVV10 single point on a slab in our DFT code, with a search for lower electronic states, 2 runs (96 to 118 atoms): 376 to 422 s each on 16 vCPUs (Intel Xeon).", "optB88-vdW single point on a slab in our DFT code, with a search for lower electronic states, 2 runs (96 to 118 atoms): 58 to 94 s each on 16 vCPUs (AMD EPYC, Intel Xeon).", "RPBE single point on a slab in our DFT code, with a search for lower electronic states, 2 runs (96 to 118 atoms): 39 to 99 s each on 16 vCPUs (AMD EPYC, Intel Xeon).", "searches for saddles and their ends with a learned potential, and not DFT (118 atoms): 22 s on one shared H100.", "rev-vdW-DF2 force constants of an adsorbate by finite differences in our DFT code, 4 runs (118 atoms): 931 to 2,681 s each on 16 vCPUs (AMD EPYC, Intel Xeon)."]}